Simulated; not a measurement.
{"material": "amorphous SiO₂/largely crystalline HfO₂ with an oxide layer of 75% Ag and 25% Be", "family": "dipole layers between amorphous silica and largely crystalline hafnia", "design": {"dopant": "Be", "codopant": "Ag", "share": 75}, "added_cations_1e14_per_cm2": {"Ag": 5.44, "Be": 1.81}, "method": "Learned potentials made this structure. NEP89 quenched the two films, and PET-MAD relaxed them, and then, with every mass set to 25 u, melted the middle of the stack at 5000 K, held it at 3200 K for 4.5 ps, cooled it to 1400 K in 9 ps and then to 100 K, and relaxed it. r²SCAN at 500 eV (PAW, Γ point, dipole correction) then relaxed it for up to 12 steps, towards 0.12 eV/Å. Atoms tagged 0 stayed where the potentials put them, and those tagged 2 moved as one body. The undoped stacks' and crystalline oxides' values were calculated beforehand in the DFT code, with the same PAW files. A threshold shift is the vacuum step of a blank, which is the same stack with a layer of HfO₂, less this stack's.", "check_against_measurements": "This method missed its check: for six elements, differences between mean shifts were 0.32 V off, where 0.25 was allowed and predicting no change gives 0.44. That supports a large change's direction, and not its size. The other quantities are unchecked. No measured shift was compared for Ag. No measured shift was compared for Be.", "limits": "There is no silicon channel, gate metal or fixed charge, and the layer was put at the interface by hand. The potentials have no explicit long-range electrostatics. PET-MAD's energies favour large dipoles more than r²SCAN's do, so it probably exaggerates differences between layers. The slab's free faces can set its gap. The melt's height is fixed by an assumed volume for each oxide, which the added thickness mostly repeats.", "note": "This is one small glass. Its step scatters from glass to glass by 0.6 to 1.2 V, depending on the layer, so only the mean of many is a prediction. A state's shares are as the DFT code divides it among the atoms, and another division would give other shares.", "zero_of_the_shifts": "The blank only adds HfO₂ to HfO₂, which should shift nothing, yet its vacuum step lies 0.26 ± 0.05 V from that of the stack with no layer, for an unknown cause. So the zero of these shifts is unsure by about that much, and those from the blank were mostly more negative than the measured ones.", "threshold_shift_of_all_cells_V": {"mean": -0.872, "standard_error": 0.078, "cells": 122, "mean_from_the_stack_with_no_layer": -0.612}, "r2SCAN": {"vacuum_step_hafnia_less_silica_eV": -0.556, "slab_gap_eV": 2.857, "highest_filled_state_shares": {"O": 0.46, "Si": 0.01, "Hf": 0.02, "Ag": 0.51, "Be": 0.0}, "lowest_empty_state_shares": {"O": 0.45, "Si": 0.04, "Hf": 0.04, "Ag": 0.47, "Be": 0.01}, "threshold_shift_V": -0.212, "largest_force_left_eV_per_angstrom": 0.081, "dopants": {"Ag": {"effective_coordination_number": 2.65, "oxygen_bond_angstrom": 2.249, "share_of_its_oxygens_on_Si": 0.5, "share_of_its_oxygens_on_Hf": 0.67}, "Be": {"effective_coordination_number": 3.41, "oxygen_bond_angstrom": 1.584, "share_of_its_oxygens_on_Si": 0.14, "share_of_its_oxygens_on_Hf": 0.86}}, "Si_O_Si_bridges": 45, "oxygens_on_one_Si": 6, "O_O_bonds": 0}, "structure_from_the_learned_potentials": {"cell_angstrom": [10.5, 10.5, 28.0], "elements": "O Si Si O O Si Si O O Si O O O O O O Si Si O O O O O Si O O O O O Si O O Si Si Si O O O O O Si O Si O O Si O Si O O O O O O Si Si Si O Si O Si O O O O O Si Si Si O O O O O Hf O O O O O Hf O Hf O Hf O O O O Hf O O O O O Hf O Hf Hf O Hf O O Hf Hf O O O O Hf O O Hf O O Hf Hf O Hf Hf O Hf Hf O O O Hf O O O O Hf O Hf O O Hf Hf O O O O O O Ag Ag Be Ag O Ag O O Be O Ag Ag O", "tags": "1000100101101101111100110000111110100111001011001001100111001011001001112222122121212212112222211222212112121122122112121111112121122112221111111111111111111", "positions_angstrom": [[7.779, 3.124, 14.358], [0.858, 0.258, 6.42], [0.683, 7.931, 6.072], [0.767, 7.976, 7.703], [9.836, 1.684, 15.37], [5.648, 7.048, 6.327], [1.409, 3.101, 6.486], [4.354, 6.114, 12.225], [6.904, 7.275, 5.275], [2.803, 0.031, 10.494], [9.242, 4.892, 11.457], [8.52, 2.298, 7.948], [4.269, 0.146, 9.882], [5.97, 0.08, 11.818], [2.857, 6.079, 7.792], [0.231, 9.246, 12.281], [2.688, 6.232, 12.145], [5.83, 0.244, 10.205], [9.212, 7.317, 11.118], [2.098, 9.192, 9.896], [10.346, 3.455, 6.227], [1.143, 9.414, 5.538], [0.661, 3.445, 10.56], [9.557, 8.87, 11.208], [4.306, 6.373, 5.671], [8.108, 4.556, 6.726], [7.948, 8.412, 7.359], [8.141, 2.042, 5.475], [8.207, 9.486, 11.874], [7.668, 2.595, 9.313], [6.884, 5.82, 11.236], [2.298, 6.318, 10.535], [5.452, 6.559, 11.105], [8.178, 8.204, 5.739], [6.639, 9.143, 12.295], [1.36, 10.481, 7.943], [1.685, 6.778, 5.545], [2.188, 1.497, 10.246], [6.524, 9.537, 9.36], [2.304, 7.678, 12.802], [8.206, 0.493, 6.028], [6.148, 6.028, 7.475], [9.398, 3.047, 14.539], [6.993, 0.261, 7.123], [2.038, 5.047, 12.977], [1.717, 9.161, 12.952], [1.627, 2.932, 8.072], [8.802, 3.104, 6.552], [10.045, 9.344, 9.716], [5.395, 8.51, 7.056], [6.852, 3.969, 8.978], [8.688, 2.547, 10.581], [4.732, 6.235, 9.683], [9.749, 0.4, 6.543], [2.838, 5.842, 6.198], [1.908, 2.98, 9.656], [8.407, 6.003, 10.684], [5.836, 8.103, 11.322], [6.639, 9.308, 7.792], [1.596, 1.596, 5.852], [9.799, 3.398, 11.438], [2.412, 4.269, 5.913], [6.372, 8.693, 13.782], [6.467, 1.599, 9.679], [9.667, 7.594, 5.549], [8.064, 9.692, 5.034], [3.235, 5.67, 9.355], [0.899, 9.18, 8.794], [7.376, 5.182, 8.044], [8.386, 5.979, 9.048], [3.238, 4.996, 19.048], [3.137, 4.062, 9.691], [4.607, 6.56, 21.155], [4.277, 8.309, 22.966], [3.129, 10.06, 22.54], [7.086, 4.81, 22.92], [1.043, 3.038, 17.362], [9.53, 8.313, 22.963], [7.129, 10.063, 20.96], [0.205, 6.59, 17.428], [0.465, 1.31, 21.434], [8.976, 2.815, 18.064], [5.722, 4.809, 21.441], [8.813, 10.484, 17.956], [3.132, 3.059, 22.538], [1.834, 4.815, 22.916], [2.775, 6.173, 16.875], [7.135, 6.554, 20.958], [6.56, 1.955, 16.97], [7.091, 9.978, 18.862], [4.605, 3.06, 21.147], [4.603, 10.063, 21.155], [9.856, 6.563, 21.15], [1.832, 1.31, 22.906], [9.53, 4.815, 22.966], [2.135, 10.037, 18.773], [0.753, 9.973, 17.047], [8.385, 6.56, 22.543], [5.72, 1.312, 21.445], [9.528, 1.306, 22.962], [8.383, 3.061, 22.548], [8.241, 8.118, 18.684], [1.879, 3.064, 20.954], [2.38, 3.12, 18.888], [6.152, 3.249, 15.441], [7.135, 3.06, 20.962], [0.737, 1.184, 19.219], [9.855, 3.064, 21.158], [3.063, 10.479, 16.768], [10.204, 1.38, 17.416], [9.849, 10.06, 21.145], [7.088, 8.31, 22.912], [10.07, 4.616, 17.56], [1.879, 10.057, 20.953], [1.884, 6.56, 20.953], [7.07, 3.201, 18.603], [6.991, 6.512, 18.865], [4.274, 1.314, 22.966], [4.466, 5.17, 17.324], [3.132, 6.559, 22.541], [5.478, 6.946, 17.522], [4.621, 1.154, 17.319], [1.945, 6.606, 18.706], [5.874, 4.794, 19.341], [6.556, 4.434, 17.02], [5.557, 9.76, 17.517], [0.47, 4.814, 21.439], [3.284, 8.318, 18.628], [1.836, 8.312, 22.91], [4.816, 4.803, 15.244], [0.758, 8.401, 19.249], [8.383, 10.059, 22.542], [7.086, 1.314, 22.921], [9.811, 8.458, 17.497], [10.0, 2.925, 12.985], [4.276, 4.806, 22.961], [0.469, 8.314, 21.435], [5.718, 8.311, 21.442], [9.887, 4.292, 15.489], [4.025, 3.135, 17.537], [8.446, 5.186, 18.599], [6.148, 1.329, 19.282], [9.056, 8.358, 15.752], [1.698, 9.664, 14.461], [1.569, 5.585, 15.12], [6.95, 9.045, 15.889], [1.905, 10.003, 15.916], [3.997, 0.743, 13.622], [3.342, 1.201, 19.006], [3.231, 3.501, 14.05], [4.681, 1.836, 15.249], [2.725, 10.226, 12.121], [4.836, 8.314, 18.186], [0.749, 4.779, 19.262], [9.364, 10.116, 14.472], [5.56, 6.75, 14.497], [5.88, 8.334, 19.442]]}, "structure_after_r2SCAN": {"cell_angstrom": [10.5, 10.5, 28.0], "elements": "O Si Si O O Si Si O O Si O O O O O O Si Si O O O O O Si O O O O O Si O O Si Si Si O O O O O Si O Si O O Si O Si O O O O O O Si Si Si O Si O Si O O O O O Si Si Si O O O O O Hf O O O O O Hf O Hf O Hf O O O O Hf O O O O O Hf O Hf Hf O Hf O O Hf Hf O O O O Hf O O Hf O O Hf Hf O Hf Hf O Hf Hf O O O Hf O O O O Hf O Hf O O Hf Hf O O O O O O Ag Ag Be Ag O Ag O O Be O Ag Ag O", "tags": "1000100101101101111100110000111110100111001011001001100111001011001001112222122121212212112222211222212112121122122112121111112121122112221111111111111111111", "positions_angstrom": [[7.948, 3.295, 14.106], [0.858, 0.258, 6.42], [0.683, 7.931, 6.072], [0.767, 7.976, 7.703], [9.972, 1.843, 15.196], [5.648, 7.048, 6.327], [1.409, 3.101, 6.486], [4.335, 6.113, 12.161], [6.904, 7.275, 5.275], [2.832, 0.041, 10.419], [9.25, 4.921, 11.411], [8.52, 2.298, 7.948], [4.278, 0.16, 9.754], [5.952, 0.135, 11.748], [2.857, 6.079, 7.792], [0.262, 9.288, 12.204], [2.677, 6.221, 12.075], [5.824, 0.265, 10.142], [9.21, 7.354, 11.092], [2.117, 9.187, 9.861], [10.346, 3.455, 6.227], [1.143, 9.414, 5.538], [0.684, 3.53, 10.439], [9.553, 8.906, 11.181], [4.306, 6.373, 5.671], [8.108, 4.556, 6.726], [7.948, 8.412, 7.359], [8.141, 2.042, 5.475], [8.201, 9.531, 11.83], [7.682, 2.608, 9.31], [6.885, 5.865, 11.213], [2.29, 6.319, 10.469], [5.448, 6.595, 11.084], [8.178, 8.204, 5.739], [6.624, 9.22, 12.252], [1.36, 10.481, 7.943], [1.685, 6.778, 5.545], [2.218, 1.52, 10.242], [6.545, 9.536, 9.356], [2.284, 7.663, 12.726], [8.206, 0.493, 6.028], [6.148, 6.028, 7.475], [9.548, 3.192, 14.358], [6.993, 0.261, 7.123], [2.022, 5.011, 12.857], [1.759, 9.169, 12.85], [1.627, 2.932, 8.072], [8.802, 3.104, 6.552], [10.038, 9.375, 9.686], [5.395, 8.51, 7.056], [6.852, 3.969, 8.978], [8.722, 2.57, 10.553], [4.746, 6.286, 9.65], [9.749, 0.4, 6.543], [2.838, 5.842, 6.198], [1.96, 3.001, 9.633], [8.408, 6.039, 10.664], [5.817, 8.14, 11.325], [6.639, 9.308, 7.792], [1.596, 1.596, 5.852], [9.858, 3.45, 11.347], [2.412, 4.269, 5.913], [6.321, 8.877, 13.755], [6.482, 1.61, 9.635], [9.667, 7.594, 5.549], [8.064, 9.692, 5.034], [3.266, 5.675, 9.334], [0.899, 9.18, 8.794], [7.376, 5.182, 8.044], [8.385, 5.994, 9.028], [3.425, 5.193, 18.769], [3.207, 4.061, 9.656], [4.826, 6.757, 20.876], [4.496, 8.506, 22.687], [3.347, 10.257, 22.261], [7.304, 5.007, 22.641], [1.244, 3.222, 17.09], [9.749, 8.51, 22.684], [7.347, 10.26, 20.681], [0.404, 6.773, 17.175], [0.683, 1.507, 21.155], [9.171, 3.001, 17.837], [5.94, 5.006, 21.162], [9.021, 10.663, 17.727], [3.35, 3.256, 22.259], [2.052, 5.012, 22.637], [3.0, 6.43, 16.621], [7.353, 6.751, 20.679], [6.741, 2.152, 16.676], [7.286, 10.172, 18.593], [4.823, 3.257, 20.868], [4.822, 10.26, 20.876], [10.074, 6.76, 20.871], [2.051, 1.507, 22.627], [9.748, 5.012, 22.688], [2.358, 10.227, 18.526], [0.948, 10.173, 16.841], [8.603, 6.757, 22.264], [5.938, 1.509, 21.166], [9.746, 1.503, 22.683], [8.601, 3.258, 22.269], [8.45, 8.294, 18.423], [2.098, 3.261, 20.675], [2.578, 3.303, 18.616], [6.305, 3.437, 15.165], [7.353, 3.257, 20.683], [0.96, 1.402, 18.974], [10.074, 3.261, 20.879], [3.263, 10.665, 16.496], [10.396, 1.565, 17.209], [10.068, 10.257, 20.866], [7.307, 8.507, 22.633], [10.257, 4.802, 17.32], [2.098, 10.254, 20.674], [2.102, 6.756, 20.674], [7.262, 3.402, 18.32], [7.188, 6.712, 18.594], [4.492, 1.511, 22.687], [4.659, 5.356, 17.07], [3.35, 6.756, 22.262], [5.676, 7.145, 17.252], [4.814, 1.342, 17.045], [2.147, 6.806, 18.439], [6.065, 4.993, 19.054], [6.734, 4.626, 16.72], [5.754, 9.953, 17.246], [0.689, 5.011, 21.16], [3.499, 8.522, 18.375], [2.054, 8.509, 22.631], [4.912, 4.943, 14.998], [0.962, 8.592, 18.982], [8.601, 10.256, 22.263], [7.304, 1.511, 22.642], [10.018, 8.645, 17.245], [10.183, 2.96, 12.848], [4.494, 5.003, 22.682], [0.687, 8.51, 21.156], [5.936, 8.508, 21.163], [10.04, 4.46, 15.26], [4.228, 3.321, 17.294], [8.616, 5.363, 18.312], [6.363, 1.524, 19.001], [9.316, 8.494, 15.474], [1.786, 9.719, 14.33], [1.711, 5.709, 14.99], [7.241, 9.171, 15.748], [2.074, 10.154, 15.729], [3.99, 0.827, 13.509], [3.553, 1.385, 18.742], [3.266, 3.532, 13.936], [4.83, 2.015, 14.985], [2.8, 10.2, 12.027], [5.045, 8.513, 17.912], [0.949, 4.962, 18.993], [9.467, 10.348, 14.293], [5.586, 6.934, 14.415], [6.084, 8.529, 19.164]]}, "run_times": ["melt and quench of 2 cells with the learned potential PET-MAD, 64 runs (157 atoms): 2,013 to 5,368 s each on 4 vCPUs (AMD EPYC, Intel Xeon).", "r²SCAN relaxation, 124 runs (157 atoms): 107 to 749 s each on 16 vCPUs (AMD EPYC, Intel Xeon).", "HSE06 single point, 4 runs (157 atoms): 592 to 692 s each on 16 vCPUs (AMD EPYC)."]}